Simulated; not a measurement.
{"formula": "Ba2CrO4", "space_group": "P2_1/c", "property": "band gap and magnetic moments under pressure", "method": {"name": "r²SCAN+U (U = 1 eV on Cr), from cells of slightly less and more volume with the shape and atoms relaxed, at 0 K", "program": "dft", "known_error": "In our tests of r²SCAN on nine mostly stiff crystals without moments, the gap's dE/d ln V was on average 1.0 eV from the measured one and its dE/dP 7 meV per GPa, though a soft crystal's error per GPa can be many times that, and those tests say nothing of a magnet's slopes."}, "notes": ["The remaining notes are on the crystal's structure and ground state.", "In our tests on oxides, the gap in r²SCAN with a U missed measured ones by 0.5 eV on average, and was about as often too wide as too narrow.", "r²SCAN+U can choose the wrong magnetic order, or give one to a crystal that really has none.", "With a U, an order of the d orbitals can distort a crystal far more than it really does."], "caution": "The crystal's structure or ground state is in some doubt; see the notes after the results.", "values": {"gap_slope_with_pressure_meV_per_GPa": -30.9, "gap_slope_with_log_volume_eV": 1.92, "least_direct_gap_slope_with_log_volume_eV": 1.8, "log_moment_slope_with_log_volume": 0.07, "hydrostatic_bulk_modulus_GPa": 62.1}, "structure": {"cell": {"a": 5.972, "b": 7.636, "c": 11.801, "beta": 117.61}, "sites": [["Ba", "4e", 0.0358, 0.0023, 0.3035], ["Ba", "4e", 0.3156, 0.1533, 0.0742], ["Cr", "4e", 0.3367, 0.7184, 0.0803], ["O", "4e", 0.1477, 0.678, 0.6404], ["O", "4e", 0.2198, 0.6847, 0.4246], ["O", "4e", 0.2992, 0.0089, 0.5758], ["O", "4e", 0.3451, 0.217, 0.8346]], "relaxed_in": "r²SCAN+U (U = 1 eV on Cr)", "starting_structure": "a measured one from the Crystallography Open Database"}, "ground_state": {"method": "r²SCAN+U", "program": "dft", "energy_above_hull_meV_per_atom": 0, "band_gap_eV": 1.87, "magnetic_order": "ferrimagnetic", "kind_of_order_is_decided_in_this_method": false}, "notes_on_the_results": {"notes": ["With 2% less and more volume (steps of 0.02 in ln V), and the shape and atoms relaxed, in the same magnetic order, the pressure changes by +1.24 and −1.25 GPa, which is a bulk modulus of 62.1 GPa. Each 1% of volume changes a by 0.56%, b by 0.17% and c by 0.13%, and the angles too.", "The r²SCAN+U gap changes by −40 meV when squeezed and by +36 meV when stretched, so dE/d ln V is 1.92 eV and dE/dP is −30.9 meV per GPa.", "The least direct gap changes by −38 meV when squeezed and by +34 meV when stretched, so its dE/d ln V is 1.80 eV and its dE/dP is −29.0 meV per GPa.", "The integral of the spin density's size, which is 0.31 μB per atom, changes by −0.14% when squeezed and by +0.15% when stretched, so d ln m/d ln V is 0.07. The net moment doesn't change.", "The remaining notes are on the crystal's structure and ground state.", "The crystal's relaxation began in space group Pna2_1 with 28 atoms in the primitive cell, and didn't keep that symmetry.", "The magnetic order is undecided, since the lowest states are too close to rank with confidence."]}, "run_times": {"this_property": ["r²SCAN+U relaxation in a fixed cell, 11 runs (28 atoms, 90 k-points, spin-polarised): from 81 s (1 step) to 4.6 min (5 steps) on 16 vCPUs (AMD EPYC), summing to 40 min.", "r²SCAN+U single point with band energies, 3 runs (28 atoms, 90 k-points, spin-polarised): from 74 s (bands at 38 k-points) to 2.0 min (bands at 39 k-points) on 16 vCPUs (AMD EPYC), summing to 4.7 min.", "Together these used 12 vCPU-hours."]}}